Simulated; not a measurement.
{"formula": "NaPTeO5", "space_group": "P-1", "property": "Bader charges", "method": {"name": "r²SCAN, with Bader's analysis of the density", "program": "our DFT code", "known_error": "In our tests on over 100 crystals, our DFT code's and VASP's mean charges of an element differed by 0.01 e in the median, and by about 0.3 e at most, in perchlorates, where our DFT code's match a calculation with all the electrons."}, "notes": ["Sites are numbered by element in the order of the structure's list, and are given only where an element's atoms differ by 0.05 e or more.", "A Bader charge is not an oxidation state: in a salt it's usually smaller, and in an alloy it also counts how the atoms share the space.", "Our own script averages the atoms' charges, and gives any maximum of the density on a bond between two like atoms of a non-metal or metalloid to those atoms.", "The values leave out spin–orbit coupling.", "The remaining notes are on the crystal's structure and ground state.", "The gap in r²SCAN is typically 20 to 30% too narrow, by our tests."], "structure": {"cell": {"a": 5.637, "b": 6.529, "c": 6.834, "alpha": 103.14, "beta": 106.66, "gamma": 109.38}, "sites": [["Na", "2i", 0.1738, 0.3567, 0.1219], ["P", "2i", 0.1777, 0.3633, 0.6748], ["Te", "2i", 0.3804, 0.9443, 0.7448], ["O", "2i", 0.0396, 0.6419, 0.2397], ["O", "2i", 0.0508, 0.2121, 0.4253], ["O", "2i", 0.2612, 0.9326, 0.9795], ["O", "2i", 0.3739, 0.6099, 0.7012], ["O", "2i", 0.3769, 0.2755, 0.8015]], "relaxed_in": "r²SCAN", "starting_structure": "a calculated one from the Open Quantum Materials Database"}, "values": {"mean_charges_e": {"Na": 0.9, "P": 3.86, "Te": 2.5, "O": -1.45}, "charges_of_unlike_sites_e": {"O1": -1.58, "O2": -1.47, "O3": -1.21, "O4": -1.5, "O5": -1.49}, "mean_basin_volumes_Å3": {"Na": 8.5, "P": 2.8, "Te": 17.0, "O": 15.6}}, "ground_state": {"method": "r²SCAN", "program": "our DFT code", "energy_above_hull_meV_per_atom": 0, "magnetic_order": "none"}, "run_times": {"this_property": ["Our DFT code, r²SCAN single point with Bader charges (16 atoms, 210 k-points): 12 s on 16 vCPUs (AMD EPYC)."]}}